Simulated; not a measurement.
{"material": "amorphous Ge₃₇Te₄₈Se₁₅", "family": "selector and phase-change alloys", "design": {"base": "Te", "second": "Se", "second_percent": 15, "third": "Ge", "third_percent": 37, "fourth": null, "fourth_percent": 0}, "nominal_atomic_percent": {"Ge": 37.0, "Se": 15.0, "Te": 48.0}, "method": "One cell of this glass, which learned potentials quenched from the melt and DFT then relaxed. One cell's values scatter about the glass's. The melts were cooled under a load, which was chosen to bring six trial glasses near their measured densities. So fast a quench leaves more disorder than a real glass has, and the composition may really crystallise or unmix. VASP then calculated the cells in r²SCAN+rVV10 at one k-point, without spin. A cell counts as relaxed if no force is over 0.15 eV/Å. A learned potential proposes how the ions follow a strain or a field, and directions in which it slides are pinned. That can leave one cell's modulus a fifth too high. The moduli are Voigt's averages, an upper bound. Neighbours are counted within 0.4 Å of the sum of their covalent radii but not across four-membered rings, and their means are over the atoms. The mean bond length averages each kind of bond's median. The formation energy is from the elements' crystals and molecules, whose runs had their own cutoff and k-meshes, with no correction. The electrons' responses are plain r²SCAN's. The spectrum is of independent electrons on a finer mesh, with the empty bands raised by HSE06's shift. Tauc's line is fitted where α is 100,000 to 400,000 per cm. The index is at 1550 nm, from that spectrum alone. The index leaves out the defects' absorption, below the Tauc gap or under 0.25 eV in r²SCAN. A nearly gapless cell's index can be a fifth from the others'.", "check_against_measurements": {"summary": "Against measurements on chalcogenide films and glasses, this method's mean error, and its root-mean-square error in a change, were: density 3% low and 4% (32 cases, and 1 with no value); Young's modulus 14% low and 20% (32 cases); index 7% high and 11% (18 cases); dielectric constant κ 4% high and 24% (8 cases, and 2 with no value); Tauc gap 22% low and 29% (27 cases). Over amorphous materials of all sorts, they were 1% high and 2% for 50 bond lengths, and 1% high and 13% for 53 coordination numbers. Between like materials the Tauc gap did no better than predicting no change. There were too few cases to judge dielectric constant κ. No formation energy or thermal conductivity was compared.", "properties": {"density": {"bar": "met", "least_change_taken_as_resolved": "10%"}, "Young's modulus": {"bar": "missed, with an error in a change of 20%, against a bar of 13% and 44% for predicting no change", "least_change_taken_as_resolved": "22%"}, "refractive index": {"bar": "missed, with an error in a change of 11%, against a bar of 3.5% and 22% for predicting no change", "least_change_taken_as_resolved": "13%"}, "mean bond length": {"bar": "missed, with an error in a change of 2.7% among films, against a bar of 2% and 22% for predicting no change", "least_change_taken_as_resolved": "4%"}, "mean coordination number": {"bar": "missed, with an error in a change of 13% (15% among films), against a bar of 10% and 69% for predicting no change", "least_change_taken_as_resolved": "17%"}}, "failed": {"Tauc gap, between like materials": "an error in a change of 29%, against a bar of 9% and 24% for predicting no change"}}, "atoms_in_the_cell": {"Ge": 37, "Se": 15, "Te": 48}, "density_g_per_cm3": 5.214, "youngs_modulus_gpa": 23.331, "mean_coordination": 2.72, "mean_bond_length_angstrom": 2.594, "formation_energy_ev_per_atom": 0.005, "static_dielectric_constant": 22.504, "refractive_index": 4.27, "tauc_gap_ev": 0.436, "bulk_modulus_gpa": 17.671, "shear_modulus_gpa": 9.114, "electronic_dielectric_constant": 13.632, "hse06_gap_between_levels_at_gamma_ev": 0.672, "failures": [], "structure_from_the_learned_potential": {"cubic_cell_side_angstrom": 14.598, "positions_angstrom": {"Ge": [[4.186, 7.849, 4.55], [5.63, 13.127, 11.328], [3.4, 3.668, 6.601], [13.638, 0.194, 7.083], [13.099, 7.901, 8.196], [8.016, 5.315, 13.693], [6.455, 8.394, 1.214], [2.191, 7.707, 7.801], [3.364, 7.904, 13.771], [3.463, 11.077, 5.927], [13.091, 3.808, 0.358], [9.08, 11.49, 0.689], [0.292, 9.926, 14.045], [10.16, 13.285, 6.887], [0.721, 2.599, 0.683], [0.684, 1.525, 4.211], [6.417, 2.154, 6.727], [8.319, 11.078, 9.307], [9.314, 7.767, 8.178], [9.694, 4.367, 6.361], [12.699, 0.783, 11.906], [6.386, 13.623, 13.703], [5.308, 13.245, 1.387], [0.66, 7.489, 10.961], [6.16, 5.735, 7.96], [12.161, 7.786, 1.525], [0.271, 10.668, 9.643], [11.516, 10.828, 0.008], [3.122, 0.057, 6.011], [10.909, 9.612, 7.146], [6.08, 6.251, 5.57], [5.045, 11.355, 3.092], [11.408, 1.19, 4.423], [3.488, 0.749, 13.313], [13.965, 12.762, 5.592], [10.664, 3.979, 12.288], [7.956, 0.276, 3.751]], "Se": [[5.766, 1.339, 13.589], [11.683, 8.534, 13.924], [13.347, 8.907, 10.739], [9.489, 2.04, 3.286], [6.536, 9.435, 3.404], [12.941, 4.69, 12.761], [4.381, 9.056, 6.82], [7.722, 0.219, 6.172], [7.069, 7.49, 9.208], [5.3, 12.44, 5.212], [4.449, 1.508, 7.841], [9.144, 3.213, 14.018], [1.003, 13.804, 3.987], [7.281, 10.132, 14.292], [5.168, 7.353, 12.231]], "Te": [[9.469, 6.184, 11.701], [4.155, 6.994, 1.473], [10.875, 5.533, 8.561], [2.011, 6.134, 5.312], [14.281, 0.21, 0.574], [2.573, 9.098, 10.24], [8.959, 13.661, 13.786], [1.014, 1.953, 6.79], [0.124, 5.815, 9.077], [2.442, 2.684, 2.677], [5.617, 4.902, 12.752], [9.411, 13.443, 9.754], [8.452, 10.795, 6.697], [8.253, 6.491, 1.426], [10.857, 2.172, 10.485], [2.341, 3.124, 13.287], [3.014, 10.479, 14.07], [11.83, 1.494, 0.139], [14.589, 8.428, 2.333], [12.148, 9.852, 4.785], [8.323, 12.304, 3.152], [2.316, 12.618, 7.654], [7.085, 0.304, 10.116], [5.661, 0.882, 2.735], [9.755, 9.331, 10.51], [3.218, 14.082, 11.046], [0.264, 9.476, 6.924], [7.718, 3.622, 8.426], [5.629, 3.771, 4.76], [12.299, 5.837, 6.198], [13.597, 11.399, 1.484], [8.636, 6.676, 5.358], [11.352, 1.489, 7.048], [5.849, 10.859, 10.133], [2.562, 10.462, 3.516], [1.107, 5.877, 2.645], [1.149, 6.531, 13.339], [10.308, 8.971, 2.943], [13.186, 2.921, 3.648], [0.115, 12.099, 12.358], [11.685, 13.219, 4.181], [2.784, 13.674, 0.639], [11.938, 12.224, 12.407], [11.533, 5.287, 1.874], [0.491, 1.803, 10.893], [14.02, 14.185, 9.557], [3.826, 5.162, 8.859], [12.03, 11.791, 8.294]]}}, "structure_relaxed_by_dft": {"cubic_cell_side_angstrom": 14.711, "positions_angstrom": {"Ge": [[4.202, 7.738, 4.766], [5.661, 13.324, 11.408], [3.478, 3.497, 6.849], [13.789, 0.088, 7.094], [13.096, 8.047, 8.428], [8.116, 5.444, 13.782], [6.612, 8.538, 1.237], [2.12, 7.795, 7.928], [3.441, 8.059, 13.81], [3.493, 11.107, 5.937], [13.276, 3.873, 0.289], [9.197, 11.65, 0.68], [0.254, 10.002, 14.208], [10.296, 13.43, 6.752], [0.771, 2.616, 0.694], [0.731, 1.581, 4.246], [6.497, 2.087, 6.717], [8.298, 11.269, 9.22], [9.255, 7.801, 8.266], [9.74, 4.45, 6.339], [12.75, 0.817, 11.924], [6.411, 13.676, 13.81], [5.379, 13.338, 1.412], [0.66, 7.575, 11.088], [6.086, 5.545, 8.253], [12.27, 7.816, 1.575], [0.253, 10.815, 9.829], [11.616, 10.961, 0.072], [3.217, 0.012, 6.034], [10.746, 9.676, 7.097], [5.966, 6.162, 5.88], [5.01, 11.443, 3.082], [11.562, 1.188, 4.346], [3.549, 0.77, 13.408], [14.175, 12.816, 5.533], [10.822, 4.097, 12.393], [8.101, 0.265, 3.696]], "Se": [[5.834, 1.328, 13.67], [11.743, 8.657, 14.114], [13.442, 8.997, 10.887], [9.613, 2.058, 3.23], [6.627, 9.596, 3.398], [13.121, 4.783, 12.822], [4.344, 9.087, 6.917], [7.905, 0.208, 6.133], [7.092, 7.392, 9.346], [5.341, 12.486, 5.235], [4.595, 1.29, 7.91], [9.226, 3.323, 14.036], [1.025, 13.969, 3.946], [7.461, 10.212, 14.384], [5.227, 7.537, 12.212]], "Te": [[9.682, 6.359, 11.896], [4.324, 7.206, 1.378], [10.895, 5.681, 8.633], [2.06, 6.103, 5.533], [14.429, 0.238, 0.568], [2.528, 9.253, 10.348], [9.022, 13.721, 13.799], [1.073, 1.869, 6.871], [0.03, 5.948, 9.155], [2.468, 2.8, 2.685], [5.727, 5.113, 12.764], [9.514, 13.572, 9.674], [8.363, 10.856, 6.642], [8.309, 6.546, 1.454], [11.046, 2.398, 10.502], [2.386, 3.118, 13.369], [2.986, 10.605, 14.219], [11.989, 1.547, 0.065], [14.691, 8.402, 2.435], [12.077, 9.992, 4.808], [8.361, 12.342, 3.134], [2.294, 12.677, 7.61], [7.343, 0.393, 10.514], [5.761, 0.841, 2.782], [9.693, 9.477, 10.449], [3.216, 14.259, 11.113], [0.206, 9.501, 7.057], [7.758, 3.504, 8.487], [5.667, 3.757, 4.794], [12.249, 5.811, 6.215], [13.698, 11.496, 1.538], [8.504, 6.773, 5.572], [11.489, 1.37, 7.025], [5.831, 11.163, 10.031], [2.58, 10.521, 3.532], [1.078, 5.853, 2.872], [1.262, 6.608, 13.445], [10.337, 8.925, 2.997], [13.336, 2.978, 3.654], [0.092, 12.164, 12.511], [11.81, 13.307, 4.134], [2.846, 13.9, 0.679], [11.988, 12.313, 12.517], [11.671, 5.286, 1.792], [0.533, 1.699, 11.007], [14.113, 14.226, 9.629], [3.779, 4.906, 9.198], [12.034, 11.801, 8.202]]}}, "run_times": ["melt and quench on a learned NEP in LAMMPS, and an anneal on PET-MAD-S 1.6, 6 runs (100 atoms): 685 to 817 s each on 4 vCPUs (Intel Xeon).", "r²SCAN+rVV10 relaxation in VASP, 6 runs (100 atoms): 438 to 1,499 s each on 16 vCPUs (AMD EPYC, Intel Xeon).", "r²SCAN response to a field in VASP, 4 runs (100 atoms): 1,495 to 4,626 s each on 16 vCPUs (AMD EPYC, Intel Xeon).", "r²SCAN+rVV10 force constants in VASP, 4 runs (100 atoms): 419 to 630 s each on 16 vCPUs (AMD EPYC, Intel Xeon).", "r²SCAN+rVV10 elastic constants in VASP, 6 runs (100 atoms): 762 to 1,720 s each on 16 vCPUs (AMD EPYC).", "HSE06 levels in VASP, 4 runs (100 atoms): 165 to 248 s each on 16 vCPUs (AMD EPYC).", "r²SCAN optical spectrum in VASP, 4 runs (100 atoms): 334 to 743 s each on 16 vCPUs (AMD EPYC, Intel Xeon)."]}